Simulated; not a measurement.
{"step": "WBr* → W* + Br*", "covered_by": "Si*, 18 in the cell, or 14.5 a nm²", "face": "tetragonal WSi₂(112)", "about": "Part of a network of reactions for the thermal atomic layer deposition of WSi2 on itself. The slab was cut from the crystal at rev-vdW-DF2's lattice (a = 3.226, c = 7.858 Å), and is 8.4 Å thick, with its lowest 57% of atoms held and Si outermost. In rev-vdW-DF2 it had the lowest surface energy of 19 endings of 9 low-index faces that aren't polar, each in its smallest cell, at chemical potentials midway between those of the film's equilibria with its two neighbouring solids. In rev-vdW-DF2's tests of this slab with Cl, CO and an adatom, a finer k-mesh than the energies' moved an energy of adsorption by up to 0.005 eV (0.3%), a wider cell (where the site was the same) by 0.04 eV (2.4%), and more held layers by 0.09 eV (5.5%), where the percentages are of those energies' mean size. Its outer atoms shift off their symmetric places, in patterns that lie within 0.02 eV a cell of one another. The film is taken to be this form of the crystal, though it may grow in another, or be amorphous.", "method": "Plane-wave PAW DFT in our DFT code. rev-vdW-DF2 made the structures and vibrations, from starts that learned potentials proposed, and r²SCAN+rVV10, optB88-vdW and RPBE are single points on those structures. optB88-vdW is close kin to rev-vdW-DF2, so their agreement shows little. RPBE has no dispersion, so it binds large fragments too weakly, to the slab and to each other. A star marks what is adsorbed. Energies are electronic, with no zero-point energy unless they say so. PET-MAD ran with D3 dispersion. The slab is W24Si60, with its lowest 48 atoms held, in a cell of 1.24 nm² by 27.5 Å, with a dipole correction. Its k-mesh is 2×2 shifted for structures and 3×3 for energies, which are extrapolated from a Gaussian smearing of 0.2 eV. Each energy had a search for lower electronic states. rev-vdW-DF2's also tested for a magnet, and the other methods have spin only where it found one. In a bond or a structure the slab's atoms are marked (s) and the layer's (l), and z is from the slab's highest atom under the layer alone. Atoms count as bonded within 1.22 times the sum of their covalent radii plus 0.1 Å, and hollows of different stacking aren't told apart. Wavenumbers are with the slab held still, so by the reduced mass the stretch of a bond to one of its atoms is too low, by up to about half where that atom is much the lighter. The layer is held still too, so the stretch of a heavy atom's bond to one of its light atoms can be several times too low. The layer serves as the surface. Its atoms stay near their places in the lowest arrangement found in which all touch the slab, and none of the slab's moves by over about 1.8 Å. Each energy is taken against that layer alone. Whatever the equation names is added to the whole layer. Whether such a layer would form, or last at a process's temperature, isn't tested here. Each reactant and product is at its lowest found, in a cell of its own with the whole layer.", "the_layer_alone_in_rev-vdW-DF2": {"copies_by_their_bonds": {"Si to 1 Si": 7, "Si to 2 Si and 1 W": 6, "Si to 2 Si": 2, "Si to 1 Si and 1 W": 1, "Si to 3 Si and 1 W": 1, "Si to 3 Si": 1}, "contacts_of_bonding_length_between_copies": {"Si–Si": 27}, "it_rebuilds_the_face": "It moves atoms of the slab by up to about 1.4 Å."}, "search": "The learned potential PET-MAD began 18 scans and 40 guesses with the bonds half made, and refined the lowest. DFT tried 2 of its lowest paths, and a lower one may exist. Moves between sites are taken to be faster than the step.", "known_errors": ["Against 15 barriers of small molecules on Ru, Rh, Ir and NiAl, derived from measurements (three are those of functionals that match molecular beams, one of them RPBE), the mean absolute error was 0.41 eV (46% of the mean size) in rev-vdW-DF2, 0.50 (55%) in r²SCAN+rVV10, 0.35 (39%) in optB88-vdW and 0.16 (18%) in RPBE. On average rev-vdW-DF2 put the 7 from the gas 0.56 eV (77%) too low, the 5 splittings on the surface 0.29 eV (31%) too low and the 3 recombinations 0.28 eV (22%) too high. In rev-vdW-DF2, 29 differences between them of over 0.2 eV (0.87 on average) were 58% off, and 86% had the right sign. So rev-vdW-DF2 missed our pass mark (0.2 eV and 25%, with differences under 50% off and 85% right in sign). RPBE met it. Trends between faces are barely tested. No measured case had a halogen, a precursor or a large ligand, or was on Mo or a silicide.", "In all 26 whole reactions that were checked against tabulated enthalpies (of metal halides, carbonyls and RuO₄), all four methods put the way from the gaseous precursor to the film too far uphill, by a mean 1.6 to 1.9 eV a molecule (47% to 57% of the mean size). Their spread doesn't show this error, and how it's shared among the steps is unknown.", "That check is of clean faces. Among spectators only two values were checked, water's binding among O on Ru and CO's barrier to burning among O on Rh (with 0.44 of a layer, against the measured 0.5), and the mean absolute error was 0.18 eV (20% of the mean size) in rev-vdW-DF2, 0.33 (37%) in r²SCAN+rVV10, 0.18 (21%) in optB88-vdW and 0.27 (30%) in RPBE. These are too few for a pass.", "A lower arrangement may exist. A fragment that is no step's reactant has seldom had such a start.", "Of 161 random states and tops on covered faces, a search twice as long from another seed found one lower by over 0.1 eV for 29 (18%), by 1.12 eV at most, and only a higher one for 25. It found one for 1 of the 2 that had none.", "In 14 random cases with no spin in the narrower cells, VASP's r²SCAN+rVV10 gave the saddles' heights over their two ends within 0.008 eV of this program's on average (1.0% of their mean size), and 0.04 eV at worst."], "outcome": "The top is a saddle that was converged on DFT's forces, with a negative curvature along its mode. DFT relaxations from its two sides gave the structures before and after it. Those could stop at 0.05 eV/Å, so either may be a shelf and no true minimum.", "top_above_the_reactants_eV": {"clean": {"rev-vdW-DF2": 1.19, "r²SCAN+rVV10": 1.33, "optB88-vdW": 1.19, "RPBE": 1.29}}, "top_above_the_products_eV": {"covered": {"rev-vdW-DF2": 0.82, "r²SCAN+rVV10": 0.85, "optB88-vdW": 0.74, "RPBE": 0.87, "range": "0.13 eV, 16% of their mean size (0.11 eV without RPBE)"}, "clean": {"rev-vdW-DF2": 0.21, "r²SCAN+rVV10": 0.27, "optB88-vdW": 0.21, "RPBE": 0.27}}, "reaction_energy_eV": {"clean": {"rev-vdW-DF2": 0.99, "r²SCAN+rVV10": 1.06, "optB88-vdW": 0.98, "RPBE": 1.03}}, "rise_of_the_top_from_the_clean_face_eV": {"rev-vdW-DF2": -0.17, "r²SCAN+rVV10": -0.31, "optB88-vdW": -0.04, "RPBE": -0.01, "range": "0.30 eV, 226% of their mean size (0.27 eV without RPBE)", "signs": "too near zero to tell"}, "rates": {"about": "By transition-state theory, at kT/h over the highest in free energy of the top and the two sides, with no tunnelling, diffusion or count of equivalent paths. Where two fragments meet, a constant is per site, and is to be multiplied by both coverages. The adsorbate's atoms vibrate harmonically on a rigid slab, with imaginary modes and those under 50 cm⁻¹ raised to that, which understates the entropy of what is loosely bound. They leave out the layer's own vibrations and the entropy of its arrangements.", "°C": [200, 300, 400], "backward": {"rev-vdW-DF2_zero_point_change_to_the_top_eV": 0.0, "rev-vdW-DF2_prefactor_over_the_top_at_300_°C_per_s": "1.1e+12", "log10_rate_constant_per_s": {"rev-vdW-DF2": [3.4, 4.9, 5.9], "r²SCAN+rVV10": [3.0, 4.6, 5.7], "optB88-vdW": [4.1, 5.5, 6.5], "RPBE": [2.8, 4.4, 5.5], "range": [1.3, 1.1, 1.0], "range_without_RPBE": [1.1, 0.9, 0.8]}}}, "in_rev-vdW-DF2": {"apart": {"WBr*": "W to 5 Si and 1 W", "W*": "W to 9 Si", "Br*": "Br to 1 Si"}, "along_the_path": {"before": {"eV_against_the_top_on_the_structures_mesh": -0.02, "parting_W1–Br2_Å": 2.81, "bonded": "W to 8 Si and 1 W; Br to 1 Si"}, "top": {"eV_against_the_top_on_the_structures_mesh": 0.0, "parting_W1–Br2_Å": 3.12, "bonded": "W to 8 Si and 1 W; Br to 1 Si"}, "after": {"eV_against_the_top_on_the_structures_mesh": -0.46, "parting_W1–Br2_Å": 4.25, "bonded": "W to 8 Si and 1 W; Br to 1 Si"}}, "at_the_top": {"bonds_to_the_slab_Å": {"W1–Si(s)": [2.46, 2.52, 3.03], "W1–Si(l)": [2.48, 2.48, 2.5, 2.6, 2.61], "W1–W(s)": [3.02], "Br2–Si(l)": [2.33]}, "own_bonds_Å": {"W1–Br2": 3.12}, "bader_charge_e": -0.41, "bader_charges_e": {"W1": 0.14, "Br2": -0.55}, "work_function_eV": {"the_layer_alone": 4.77, "with_it": 4.73}, "wavenumbers_cm-1": "18i 33 135 164 167 174", "structure_Å": "W1 0.00 0.00 1.18; Br2 1.27 -0.12 4.03; W(s) 0.23 -1.17 -1.59; Si(s) -0.75 1.31 -0.76; Si(s) -1.65 -2.09 -0.26; Si(s) 2.05 0.25 -0.26; Si(l) -2.36 0.76 1.19; Si(l) -1.46 -1.89 2.21; Si(l) 1.98 1.11 2.18; Si(l) 0.78 -2.33 0.69; Si(l) 0.26 2.60 1.34"}}, "notes_on_the_results": {"doubts": ["WBr* moves an atom of the slab or the layer by 1.07 Å, so it doesn't simply lie on the face as that was cut.", "In rev-vdW-DF2 1 of 5 starts of W* didn't stay as they were. The lowest of those moved an atom of the surface by 1.7 Å, 0.86 eV above the given state."]}, "run_times": ["a search for a fragment's layers with the learned potential PET-MAD (113 atoms): 3,032 s on 16 vCPUs (AMD EPYC).", "anneals by molecular dynamics, and relaxations with a learned potential, and not DFT (102 atoms): 103 s on one shared H100.", "relaxations with a learned potential, and not DFT (102 atoms): 2 s on one shared H100.", "rev-vdW-DF2 relaxation of a slab in our DFT code, 5 runs (102 atoms): 54 to 161 s each on 16 vCPUs (AMD EPYC, Intel Xeon).", "rev-vdW-DF2 single point on a slab in our DFT code, with a search for lower electronic states, 4 runs (102 to 104 atoms): 28 to 286 s each on 16 vCPUs (AMD EPYC).", "a search for a fragment's poses with the learned potential PET-MAD (104 atoms): 420 s on 16 vCPUs (Intel Xeon).", "a search for a step's saddles with the learned potential PET-MAD (104 atoms): 980 s on 16 vCPUs (AMD EPYC).", "rev-vdW-DF2 search for a saddle and its ends in our DFT code, with the learned potential PET-MAD choosing the steps (104 atoms): 814 s on 16 vCPUs (AMD EPYC).", "r²SCAN+rVV10 single point on a slab in our DFT code, with a search for lower electronic states, 2 runs (102 to 104 atoms): 154 to 281 s each on 16 vCPUs (AMD EPYC, Intel Xeon).", "optB88-vdW single point on a slab in our DFT code, with a search for lower electronic states, 2 runs (102 to 104 atoms): 45 to 79 s each on 16 vCPUs (AMD EPYC, Intel Xeon).", "RPBE single point on a slab in our DFT code, with a search for lower electronic states, 2 runs (102 to 104 atoms): 48 to 51 s each on 16 vCPUs (AMD EPYC).", "rev-vdW-DF2 force constants of an adsorbate by finite differences in our DFT code (104 atoms): 154 s on 16 vCPUs (AMD EPYC)."]}